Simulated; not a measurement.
{"formula": "C10H18N2O8Zn", "space_group": "P2_1/c", "property": "relaxed structure and formation energy", "method": {"name": "r²SCAN+rVV10", "program": "dft", "known_error": "On molecular and organic crystals with hydrogen in our tests, none with a Hubbard U, it put 14 formation energies 0.1 eV per atom below their measured enthalpies, and made volumes 5% too small, on average. Its competing phases and elements may have used any of our builds. Put on one zero, their energies agreed within 0.13 meV per atom in nine of ten, but about one magnetic run in fifty ended in another state."}, "notes": ["The hull is built from a list of measured and predicted phases of these elements, in the same method. Most of those were relaxed by a learned potential and then loosely by DFT, which in a few left the potential's cell as it was.", "The formation energy leaves out zero-point energy, which matters with so much hydrogen.", "An organic compound can lie far above the hull and still keep, since its bonds change only over high barriers.", "The groups are judged by their atoms' distances, and leave out bonds to metals.", "A label such as H1 counts that element's sites, in the structure's order.", "The formation energy is relative to N₂ molecules, H₂ molecules, hcp Zn, graphite and O₂ molecules.", "Our list of phases has no other structure of this formula, so none was compared.", "The gap in r²SCAN+rVV10 is typically 20 to 30% too narrow, by our tests."], "caution": "Some of these results are doubtful; see the notes after them.", "values": {"formation_energy_eV_per_atom": -0.542, "energy_above_hull_meV_per_atom": 180, "cohesive_energy_eV_per_atom": 4.47, "band_gap_eV": 3.38, "gap_is_direct": true, "least_direct_gap_eV": 3.38, "density_g_per_cm3": 1.7, "volume_Å3_per_atom": 9.02, "magnetic_order": "none", "covalent_groups_of_non_metals_per_formula_unit": {"C3H7NO": 2, "H2O": 2, "C4O4": 1}, "dimensions_of_bonding": 1, "is_polar": false, "nearest_neighbours_Å": {"H–O": 0.99, "H–C": 1.09, "C–O": 1.24, "N–C": 1.33, "Zn–O": 2.05}, "neighbours": {"N": "3 C (1 at 1.33 and 2 at 1.45 Å)", "H1 and H2": "1 O at 0.99 Å, facing 1 O at 1.64 to 1.69 Å (O–H···O 171 to 175°)", "H3, H4, H5, H6, H7, H8 and H9": "1 C at 1.09 to 1.10 Å", "Zn": "6 O (2 at 2.05, 2 at 2.10 and 2 at 2.12 Å) [ZnO₆ octahedron, angles 85 to 95°]", "C1 and C2": "1 O at 1.25 Å and 2 C at 1.47 Å", "C3": "1 H at 1.10 Å, 1 O at 1.24 Å and 1 N at 1.33 Å (O–C–N 124°)", "C4 and C5": "3 H at 1.09 Å and 1 N at 1.45 Å", "O1 and O4": "1 C at 1.24 to 1.25 Å and 1 Zn at 2.10 to 2.12 Å (C–O–Zn 128 to 129°)", "O2": "1 C at 1.25 Å", "O3": "2 H at 0.99 Å (107° apart) and 1 Zn at 2.05 Å"}, "lowest_mixture_of_other_formulas": [{"formula": "H2O", "space_group": "R-3", "share_of_atoms": 0.308, "formation_energy_eV_per_atom": -1.067, "structure_is_from": "the Materials Project"}, {"formula": "C", "share_of_atoms": 0.244}, {"formula": "(NH4)2CO3·H2O", "space_group": "Pnma", "share_of_atoms": 0.218, "formation_energy_eV_per_atom": -0.855, "structure_is_from": "OQMD"}, {"formula": "NH3·H2O", "space_group": "Pbca", "share_of_atoms": 0.179, "formation_energy_eV_per_atom": -0.675}, {"formula": "ZnO", "space_group": "P6_3mc", "share_of_atoms": 0.051, "formation_energy_eV_per_atom": -1.665, "structure_is_from": "the Materials Project"}], "energy_above_that_mixture_meV_per_atom": 180}, "structure": {"cell": {"a": 8.327, "b": 11.795, "c": 7.905, "beta": 114.98}, "sites": [["N", "4e", 0.4272, 0.2171, 0.0264], ["H", "4e", 0.1146, 0.7065, 0.5533], ["H", "4e", 0.1226, 0.6594, 0.745], ["H", "4e", 0.162, 0.2411, 0.9423], ["H", "4e", 0.3265, 0.1233, 0.4184], ["H", "4e", 0.3104, 0.6843, 0.2906], ["H", "4e", 0.374, 0.6289, 0.5176], ["H", "4e", 0.4514, 0.563, 0.364], ["H", "4e", 0.4686, 0.6216, 0.8747], ["H", "4e", 0.5286, 0.1601, 0.4082], ["Zn", "2a", 0, 0, 0], ["C", "4e", 0.0077, 0.0352, 0.3829], ["C", "4e", 0.0345, 0.5785, 0.9665], ["C", "4e", 0.2677, 0.1774, -0.0042], ["C", "4e", 0.418, 0.6437, 0.4075], ["C", "4e", 0.4541, 0.1646, 0.4932], ["O", "4e", 0.0183, 0.0802, 0.2449], ["O", "4e", 0.0773, 0.6731, 0.9265], ["O", "4e", 0.1451, 0.6391, 0.6349], ["O", "4e", 0.239, 0.0771, 0.0234]], "relaxed_in": "r²SCAN+rVV10", "before_relaxation": {"source": "a measured one from the Crystallography Open Database", "space_group": "P2_1/c", "cell": {"a": 8.444, "b": 11.909, "c": 7.999, "beta": 112.51}, "sites": [["N", "4e", 0.4176, 0.2244, 0.0536], ["H", "4e", 0.1178, 0.6997, 0.5564], ["H", "4e", 0.1259, 0.6534, 0.7336], ["H", "4e", 0.175, 0.2287, 0.9984], ["H", "4e", 0.3338, 0.1173, 0.5264], ["H", "4e", 0.3447, 0.6784, 0.2956], ["H", "4e", 0.3929, 0.6592, 0.5032], ["H", "4e", 0.463, 0.5775, 0.3938], ["H", "4e", 0.4737, 0.6293, 0.8424], ["H", "4e", 0.4755, 0.1373, 0.4479], ["Zn", "2a", 0, 0, 0], ["C", "4e", 0.0027, 0.0335, 0.3811], ["C", "4e", 0.0391, 0.5763, 0.9698], ["C", "4e", 0.2674, 0.1799, 0.0247], ["C", "4e", 0.4333, 0.654, 0.4064], ["C", "4e", 0.4402, 0.1546, 0.5457], ["O", "4e", 0.0063, 0.0759, 0.2399], ["O", "4e", 0.0879, 0.6693, 0.9331], ["O", "4e", 0.1371, 0.6389, 0.6283], ["O", "4e", 0.2384, 0.079, 0.0295]]}}, "measured": ["Measured at an unlisted temperature: a = 8.444 Å, b = 11.909 Å, c = 7.999 Å and β = 112.51° (Alleyne et al., Journal of the Chemical Society, Dalton Transactions, 1998; COD 7027110). The relaxed volume is 5.3% smaller. In the measured cell, the relaxed fractional coordinates put the farthest atom 0.84 Å from its measured place."], "notes_on_the_results": {"notes": ["DFT reaches this structure both by itself and after a learned potential has taken the relaxation's first steps. No distortion of lower symmetry was looked for, except any that an order of spins or orbitals brings, so the crystal may be unstable against one.", "The crystal's relaxation moved far from the starting structure.", "Its volume ends 5% smaller than in the measured structure from which it began. The calculation leaves out thermal and zero-point expansion.", "The strongest bonds, judged by their lengths, form chains, and the shortest contact between those is H–O at 1.69 Å. Between atoms other than H it is O–O at 2.68 Å.", "No moments survive from a start with parallel spins.", "The band gap is direct, at the zone-boundary point k = (0.5, 0, 0). Here k is in the reciprocal axes of the conventional cell."]}, "run_times": {"relaxation_and_ground_state": ["The learned potential PET-MAD, first guess at the structure, which DFT may not use (78 atoms): 44 s on 4 vCPUs (AMD EPYC).", "r²SCAN+rVV10 single point, 2 runs (78 atoms, spin-polarised): 20 s (16 k-points) and 23 s (20 k-points) on 16 vCPUs (AMD EPYC).", "r²SCAN+rVV10 relaxation, 4 runs (78 atoms): from 20 s (12 k-points, 3 steps) to 55 s (20 k-points, 13 steps) on 16 vCPUs, summing to 2.3 min.", "r²SCAN+rVV10 single point with band energies, 2 runs (78 atoms, 20 k-points): 21 s (bands at 30 k-points) and 32 s (bands at 69 k-points) on 16 vCPUs (AMD EPYC).", "Together these used 66 vCPU-minutes."]}}